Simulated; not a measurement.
{"series": "Hf0.5Zr0.5O2 with n uncompensated anion vacancies, in a cell of 32 formula units, as a (111) film at -2% strain", "what_changes": "the number n", "about": "These values are gathered from the members' own records, and the series may have further members that aren't given here. A pair of members is compared in the methods that have both. The methods disagree on it if two put it in opposite orders, each by more than any stated margin, and it's otherwise too close to tell if one is within that margin. Signs are counted likewise. A percentage is null where the mean size is within the margin. Agreement between methods doesn't show that they're right.", "quantities": [{"quantity": "the monoclinic (P2₁/c) phase's energy over that of the polar phase in the film's named orientation, in meV per formula unit", "methods_and_checks": ["DFT, from structures that the learned potential PET-MAD proposed. Each semilocal functional has its own relaxations, and any other method is a single point on those of r²SCAN+rVV10. A film is a bulk cell, strained from its own composition's stress-free polar phase. This phase takes its lowest orientation on that plane in r²SCAN+rVV10, while the polar one that it's set against isn't turned. The other methods mostly keep that orientation, which needn't be their lowest. The nearest checks against measurements follow, for r²SCAN+rVV10. The tetragonal phase's energy over the monoclinic's at 0 K, against the heats of that change in hot HfO2 and ZrO2: 28% too high on 2 values (mark 30%); the change is 98% off. This missed our marks. Whether the dopants with which one lab found a high remanent polarisation (Y, La, Sr, Ba, Nd, Sm and Er) favour polar over monoclinic HfO2, at 6.25%, more than those with a low one (Al, Ga, In, Mg, Co and Ni): 42 of 42 pairs go the right way. This met our marks. The order within either group wasn't tested. Which way HfO2's phases move with more Y, Sr, Ba, Mg or Ce, against experiment: 5 of 6 go the right way. This met our marks. The wrong one is Mg's."], "members": [{"member": "n = 0 (Hf16Zr16O64)", "note": "Its own record lists a doubt. The cell that is listed as the monoclinic phase is strongly distorted, and lies 39% of the way to the tetragonal phase.", "r²SCAN": -7.4, "PBEsol": 0.9, "LDA": 18.6, "HSE06": -21.0}, {"member": "n = 1 (Hf16Zr16O63)", "note": "Its own record lists a doubt. The cell that is listed as the monoclinic phase is strongly distorted, and lies 42% of the way to the tetragonal phase.", "r²SCAN": -1.4, "PBEsol": 6.6, "LDA": 23.6, "HSE06": -15.8}, {"member": "n = 2 (Hf16Zr16O62)", "note": "No value, as the monoclinic phase relaxed to a structure nearer to the tetragonal phase."}]}, {"quantity": "the tetragonal (P4₂/nmc) phase's energy over that of the polar phase in the film's named orientation, in meV per formula unit", "methods_and_checks": ["DFT, from structures that the learned potential PET-MAD proposed. Each semilocal functional has its own relaxations, and any other method is a single point on those of r²SCAN+rVV10. A film is a bulk cell, strained from its own composition's stress-free polar phase. This phase takes its lowest orientation on that plane in r²SCAN+rVV10, while the polar one that it's set against isn't turned. The other methods mostly keep that orientation, which needn't be their lowest. The nearest checks against measurements follow, for r²SCAN+rVV10. The tetragonal phase's energy over the monoclinic's at 0 K, against the heats of that change in hot HfO2 and ZrO2: 28% too high on 2 values (mark 30%); the change is 98% off. This missed our marks. Whether the dopants with which one lab found a high remanent polarisation (Y, La, Sr, Ba, Nd, Sm and Er) favour polar over monoclinic HfO2, at 6.25%, more than those with a low one (Al, Ga, In, Mg, Co and Ni): 42 of 42 pairs go the right way. This met our marks. The order within either group wasn't tested. Which way HfO2's phases move with more Y, Sr, Ba, Mg or Ce, against experiment: 5 of 6 go the right way. This met our marks. The wrong one is Mg's."], "members": [{"member": "n = 0 (Hf16Zr16O64)", "note": "Its own record lists a doubt. The cell that is listed as tetragonal is so only on average. It has distorted with the cell's own period, and only 0% of the Hf and Zr that could have eight bonds keep them. An undistorted tetragonal phase would lie higher.", "r²SCAN+rVV10": 23.4, "r²SCAN": 16.7, "PBEsol": 14.8, "LDA": 20.4, "HSE06": 7.1}, {"member": "n = 1 (Hf16Zr16O63)", "note": "Its own record lists a doubt. The cell that is listed as tetragonal is so only on average. It has distorted with the cell's own period, and only 0% of the Hf and Zr that could have eight bonds keep them. An undistorted tetragonal phase would lie higher.", "r²SCAN+rVV10": 27.6, "r²SCAN": 21.2, "PBEsol": 19.7, "LDA": 24.4, "HSE06": 12.3}, {"member": "n = 2 (Hf16Zr16O62)", "note": "A cell that was begun as the monoclinic phase ended nearest to the tetragonal one, 14.7 meV per formula unit lower in r²SCAN+rVV10, and isn't counted. Its own record lists a doubt. The cell that is listed as tetragonal is so only on average. It has distorted with the cell's own period, and only 4% of the Hf and Zr that could have eight bonds keep them. An undistorted tetragonal phase would lie higher.", "r²SCAN+rVV10": 18.6, "r²SCAN": 12.3, "PBEsol": 13.0, "LDA": 14.9, "HSE06": 5.2}], "agreement": {"margin": 2.0, "all methods": {"on_each_member's_sign": {"agree": 3, "disagree": 0}, "on_each_pair's_order": {"agree": 2, "disagree": 0, "too_close_to_tell": 1}}, "r²SCAN against r²SCAN+rVV10": {"on_each_member's_sign": {"agree": 3, "disagree": 0}, "on_each_pair's_order": {"agree": 3, "disagree": 0}, "mean_difference": -6.47, "mean_absolute_difference_as_percent_of_the_mean_size": 27.9, "mean_absolute_difference_in_changes_between_members_as_percent_of_their_mean_size": 4.4}, "PBEsol against r²SCAN+rVV10": {"on_each_member's_sign": {"agree": 3, "disagree": 0}, "on_each_pair's_order": {"agree": 2, "disagree": 0, "too_close_to_tell": 1}, "mean_difference": -7.37, "mean_absolute_difference_as_percent_of_the_mean_size": 31.8, "mean_absolute_difference_in_changes_between_members_as_percent_of_their_mean_size": 33.3}, "LDA against r²SCAN+rVV10": {"on_each_member's_sign": {"agree": 3, "disagree": 0}, "on_each_pair's_order": {"agree": 3, "disagree": 0}, "mean_difference": -3.3, "mean_absolute_difference_as_percent_of_the_mean_size": 14.2, "mean_absolute_difference_in_changes_between_members_as_percent_of_their_mean_size": 7.8}, "HSE06 against r²SCAN+rVV10": {"on_each_member's_sign": {"agree": 3, "disagree": 0}, "on_each_pair's_order": {"agree": 2, "disagree": 0, "too_close_to_tell": 1}, "mean_difference": -15.0, "mean_absolute_difference_as_percent_of_the_mean_size": 64.7, "mean_absolute_difference_in_changes_between_members_as_percent_of_their_mean_size": 32.2}}}, {"quantity": "the best-oriented polar phase's energy over that of the polar phase in the film's named orientation, in meV per formula unit", "methods_and_checks": ["DFT, from structures that the learned potential PET-MAD proposed. Each semilocal functional has its own relaxations, and any other method is a single point on those of r²SCAN+rVV10. A film is a bulk cell, strained from its own composition's stress-free polar phase. This phase takes its lowest orientation on that plane in r²SCAN+rVV10, while the polar one that it's set against isn't turned. The other methods mostly keep that orientation, which needn't be their lowest. The nearest checks against measurements follow, for r²SCAN+rVV10. The tetragonal phase's energy over the monoclinic's at 0 K, against the heats of that change in hot HfO2 and ZrO2: 28% too high on 2 values (mark 30%); the change is 98% off. This missed our marks. Whether the dopants with which one lab found a high remanent polarisation (Y, La, Sr, Ba, Nd, Sm and Er) favour polar over monoclinic HfO2, at 6.25%, more than those with a low one (Al, Ga, In, Mg, Co and Ni): 42 of 42 pairs go the right way. This met our marks. The order within either group wasn't tested. Which way HfO2's phases move with more Y, Sr, Ba, Mg or Ce, against experiment: 5 of 6 go the right way. This met our marks. The wrong one is Mg's."], "members": [{"member": "n = 0 (Hf16Zr16O64)", "r²SCAN+rVV10": -0.3, "r²SCAN": -0.4, "PBEsol": -0.4, "LDA": -0.3, "HSE06": -0.4}, {"member": "n = 1 (Hf16Zr16O63)", "r²SCAN+rVV10": -0.3, "r²SCAN": -0.3, "PBEsol": -0.3, "LDA": -0.2, "HSE06": -0.4}, {"member": "n = 2 (Hf16Zr16O62)", "r²SCAN+rVV10": -0.1, "r²SCAN": -0.1, "PBEsol": 0.0, "LDA": 0.2, "HSE06": 0.0}], "agreement": {"margin": 2.0, "all methods": {"on_each_member's_sign": {"agree": 0, "disagree": 0, "too_close_to_tell": 3}, "on_each_pair's_order": {"agree": 0, "disagree": 0, "too_close_to_tell": 3}}, "r²SCAN against r²SCAN+rVV10": {"on_each_member's_sign": {"agree": 0, "disagree": 0, "too_close_to_tell": 3}, "on_each_pair's_order": {"agree": 0, "disagree": 0, "too_close_to_tell": 3}, "mean_difference": -0.0333, "mean_absolute_difference_as_percent_of_the_mean_size": null, "mean_absolute_difference_in_changes_between_members_as_percent_of_their_mean_size": null}, "PBEsol against r²SCAN+rVV10": {"on_each_member's_sign": {"agree": 0, "disagree": 0, "too_close_to_tell": 3}, "on_each_pair's_order": {"agree": 0, "disagree": 0, "too_close_to_tell": 3}, "mean_difference": 0.0, "mean_absolute_difference_as_percent_of_the_mean_size": null, "mean_absolute_difference_in_changes_between_members_as_percent_of_their_mean_size": null}, "LDA against r²SCAN+rVV10": {"on_each_member's_sign": {"agree": 0, "disagree": 0, "too_close_to_tell": 3}, "on_each_pair's_order": {"agree": 0, "disagree": 0, "too_close_to_tell": 3}, "mean_difference": 0.133, "mean_absolute_difference_as_percent_of_the_mean_size": null, "mean_absolute_difference_in_changes_between_members_as_percent_of_their_mean_size": null}, "HSE06 against r²SCAN+rVV10": {"on_each_member's_sign": {"agree": 0, "disagree": 0, "too_close_to_tell": 3}, "on_each_pair's_order": {"agree": 0, "disagree": 0, "too_close_to_tell": 3}, "mean_difference": -0.0333, "mean_absolute_difference_as_percent_of_the_mean_size": null, "mean_absolute_difference_in_changes_between_members_as_percent_of_their_mean_size": null}}}, {"quantity": "the polar phase's gap, in eV", "methods_and_checks": ["DFT, from structures that the learned potential PET-MAD proposed. Each semilocal functional has its own relaxations, and any other method is a single point on those of r²SCAN+rVV10. A film is a bulk cell, strained from its own composition's stress-free polar phase. The gap counts a defect's level. The nearest checks against measurements follow. The HSE06 gap, against a film of Hf0.5Zr0.5O2: 6% too high on 1 value (mark 10%). This met our marks."], "members": [{"member": "n = 0 (Hf16Zr16O64)", "r²SCAN+rVV10": 4.6, "r²SCAN": 4.58, "PBEsol": 4.03, "LDA": 4.06, "HSE06": 5.73}, {"member": "n = 1 (Hf16Zr16O63)", "r²SCAN+rVV10": 1.73, "r²SCAN": 1.71, "PBEsol": 1.38, "LDA": 1.35, "HSE06": 2.37}, {"member": "n = 2 (Hf16Zr16O62)", "r²SCAN+rVV10": 1.76, "r²SCAN": 1.73, "PBEsol": 1.43, "LDA": 1.4, "HSE06": 2.39}], "agreement": {"margin": 0.03, "all methods": {"on_each_member's_sign": {"agree": 3, "disagree": 0}, "on_each_pair's_order": {"agree": 2, "disagree": 0, "too_close_to_tell": 1}}, "r²SCAN against r²SCAN+rVV10": {"on_each_member's_sign": {"agree": 3, "disagree": 0}, "on_each_pair's_order": {"agree": 2, "disagree": 0, "too_close_to_tell": 1}, "mean_difference": -0.0233, "mean_absolute_difference_as_percent_of_the_mean_size": 0.9, "mean_absolute_difference_in_changes_between_members_as_percent_of_their_mean_size": 0.3}, "PBEsol against r²SCAN+rVV10": {"on_each_member's_sign": {"agree": 3, "disagree": 0}, "on_each_pair's_order": {"agree": 2, "disagree": 0, "too_close_to_tell": 1}, "mean_difference": -0.417, "mean_absolute_difference_as_percent_of_the_mean_size": 15.5, "mean_absolute_difference_in_changes_between_members_as_percent_of_their_mean_size": 8.4}, "LDA against r²SCAN+rVV10": {"on_each_member's_sign": {"agree": 3, "disagree": 0}, "on_each_pair's_order": {"agree": 2, "disagree": 0, "too_close_to_tell": 1}, "mean_difference": -0.427, "mean_absolute_difference_as_percent_of_the_mean_size": 15.8, "mean_absolute_difference_in_changes_between_members_as_percent_of_their_mean_size": 6.3}, "HSE06 against r²SCAN+rVV10": {"on_each_member's_sign": {"agree": 3, "disagree": 0}, "on_each_pair's_order": {"agree": 2, "disagree": 0, "too_close_to_tell": 1}, "mean_difference": 0.8, "mean_absolute_difference_as_percent_of_the_mean_size": 29.7, "mean_absolute_difference_in_changes_between_members_as_percent_of_their_mean_size": 17.4}}}, {"quantity": "the barrier to uniform reversal by the tetragonal structure, in meV per formula unit", "methods_and_checks": ["DFT, from structures that the learned potential PET-MAD proposed. Each semilocal functional has its own relaxations, and any other method is a single point on those of r²SCAN+rVV10. A film is a bulk cell, strained from its own composition's stress-free polar phase. A barrier is its top over the starting state, so it leaves out the larger climb from any lower structure on the way. Barriers have no measured values. The nearest checks against measurements follow, for r²SCAN+rVV10. The steepest slope of a uniform reversal's energy against its polarisation, on the route where it's least, against the coercive fields along c of (111) HfO2 films with Ce, Y or Zr: 7.7 times as large on 5 values (mark 50%). This missed our marks. Films switch by nuclei and moving walls."], "members": [{"member": "n = 0 (Hf16Zr16O64)", "r²SCAN+rVV10": 54.4, "r²SCAN": 50.6, "PBEsol": 50.7, "LDA": 51.3, "HSE06": 45.2}, {"member": "n = 1 (Hf16Zr16O63)", "r²SCAN+rVV10": 54.2, "r²SCAN": 50.3, "PBEsol": 51.3, "LDA": 51.6, "HSE06": 45.3}, {"member": "n = 2 (Hf16Zr16O62)", "note": "Its own record lists a doubt. In LDA, the top of the route by the tetragonal structure didn't settle, so it has no value there. In LDA the band by the tetragonal structure doubles back, so its top isn't counted as this route's barrier. In images of the route by the tetragonal structure, the DFT code warned of no_initial_moments.", "r²SCAN+rVV10": 60.2, "r²SCAN": 55.7, "PBEsol": 57.5, "HSE06": 49.8}], "agreement": {"margin": 2.0, "all methods": {"on_each_member's_sign": {"agree": 3, "disagree": 0}, "on_each_pair's_order": {"agree": 2, "disagree": 0, "too_close_to_tell": 1}}, "r²SCAN against r²SCAN+rVV10": {"on_each_member's_sign": {"agree": 3, "disagree": 0}, "on_each_pair's_order": {"agree": 2, "disagree": 0, "too_close_to_tell": 1}, "mean_difference": -4.07, "mean_absolute_difference_as_percent_of_the_mean_size": 7.2, "mean_absolute_difference_in_changes_between_members_as_percent_of_their_mean_size": 11.7}, "PBEsol against r²SCAN+rVV10": {"on_each_member's_sign": {"agree": 3, "disagree": 0}, "on_each_pair's_order": {"agree": 2, "disagree": 0, "too_close_to_tell": 1}, "mean_difference": -3.1, "mean_absolute_difference_as_percent_of_the_mean_size": 5.5, "mean_absolute_difference_in_changes_between_members_as_percent_of_their_mean_size": 16.7}, "HSE06 against r²SCAN+rVV10": {"on_each_member's_sign": {"agree": 3, "disagree": 0}, "on_each_pair's_order": {"agree": 2, "disagree": 0, "too_close_to_tell": 1}, "mean_difference": -9.5, "mean_absolute_difference_as_percent_of_the_mean_size": 16.9, "mean_absolute_difference_in_changes_between_members_as_percent_of_their_mean_size": 25.0}, "LDA against r²SCAN+rVV10": {"on_each_member's_sign": {"agree": 2, "disagree": 0}, "on_each_pair's_order": {"agree": 0, "disagree": 0, "too_close_to_tell": 1}, "mean_difference": -2.85, "mean_absolute_difference_as_percent_of_the_mean_size": 5.2, "mean_absolute_difference_in_changes_between_members_as_percent_of_their_mean_size": null}}}, {"quantity": "the barrier to uniform reversal across the cation planes, in meV per formula unit", "methods_and_checks": ["DFT, from structures that the learned potential PET-MAD proposed. Each semilocal functional has its own relaxations, and any other method is a single point on those of r²SCAN+rVV10. A film is a bulk cell, strained from its own composition's stress-free polar phase. A barrier is its top over the starting state, so it leaves out the larger climb from any lower structure on the way. Barriers have no measured values. The nearest checks against measurements follow, for r²SCAN+rVV10. The steepest slope of a uniform reversal's energy against its polarisation, on the route where it's least, against the coercive fields along c of (111) HfO2 films with Ce, Y or Zr: 7.7 times as large on 5 values (mark 50%). This missed our marks. Films switch by nuclei and moving walls."], "members": [{"member": "n = 0 (Hf16Zr16O64)", "note": "Its own record lists a doubt. In LDA the band across the cation planes turns sharply at its highest image, which thus wasn't climbing when the band ended. So that barrier is only that image's height, and may be no saddle's.", "r²SCAN+rVV10": 132.1, "r²SCAN": 146.0, "PBEsol": 131.6, "LDA": 126.3, "HSE06": 163.3}, {"member": "n = 1 (Hf16Zr16O63)", "r²SCAN+rVV10": 123.2, "r²SCAN": 137.9, "PBEsol": 124.1, "LDA": 116.5, "HSE06": 155.3}, {"member": "n = 2 (Hf16Zr16O62)", "r²SCAN+rVV10": 112.4, "r²SCAN": 128.3, "PBEsol": 114.4, "LDA": 104.9, "HSE06": 144.0}], "agreement": {"margin": 2.0, "all methods": {"on_each_member's_sign": {"agree": 3, "disagree": 0}, "on_each_pair's_order": {"agree": 3, "disagree": 0}}, "r²SCAN against r²SCAN+rVV10": {"on_each_member's_sign": {"agree": 3, "disagree": 0}, "on_each_pair's_order": {"agree": 3, "disagree": 0}, "mean_difference": 14.8, "mean_absolute_difference_as_percent_of_the_mean_size": 12.1, "mean_absolute_difference_in_changes_between_members_as_percent_of_their_mean_size": 10.2}, "PBEsol against r²SCAN+rVV10": {"on_each_member's_sign": {"agree": 3, "disagree": 0}, "on_each_pair's_order": {"agree": 3, "disagree": 0}, "mean_difference": 0.8, "mean_absolute_difference_as_percent_of_the_mean_size": 0.9, "mean_absolute_difference_in_changes_between_members_as_percent_of_their_mean_size": 12.7}, "LDA against r²SCAN+rVV10": {"on_each_member's_sign": {"agree": 3, "disagree": 0}, "on_each_pair's_order": {"agree": 3, "disagree": 0}, "mean_difference": -6.67, "mean_absolute_difference_as_percent_of_the_mean_size": 5.4, "mean_absolute_difference_in_changes_between_members_as_percent_of_their_mean_size": 8.6}, "HSE06 against r²SCAN+rVV10": {"on_each_member's_sign": {"agree": 3, "disagree": 0}, "on_each_pair's_order": {"agree": 3, "disagree": 0}, "mean_difference": 31.6, "mean_absolute_difference_as_percent_of_the_mean_size": 25.8, "mean_absolute_difference_in_changes_between_members_as_percent_of_their_mean_size": 4.6}}}, {"quantity": "the barrier on the lowest free path found, in meV per formula unit", "methods_and_checks": ["DFT, from structures that the learned potential PET-MAD proposed. Each semilocal functional has its own relaxations, and any other method is a single point on those of r²SCAN+rVV10. A film is a bulk cell, strained from its own composition's stress-free polar phase. A barrier is its top over the starting state, so it leaves out the larger climb from any lower structure on the way. On a free path the rows of atoms needn't reverse in step, so its barrier depends on the cell's size. The main method is r²SCAN+rVV10. The other methods have only the saddle that is highest in the main one. Barriers have no measured values. The nearest checks against measurements follow, for r²SCAN+rVV10. The steepest slope of a uniform reversal's energy against its polarisation, on the route where it's least, against the coercive fields along c of (111) HfO2 films with Ce, Y or Zr: 7.7 times as large on 5 values (mark 50%). This missed our marks. Films switch by nuclei and moving walls."], "members": [{"member": "n = 0 (Hf16Zr16O64)", "r²SCAN+rVV10": 26.8, "r²SCAN": 27.7, "PBEsol": 25.0, "LDA": 27.0, "HSE06": 29.2}, {"member": "n = 1 (Hf16Zr16O63)", "r²SCAN+rVV10": 27.3, "r²SCAN": 29.3, "PBEsol": 25.9, "LDA": 26.9, "HSE06": 30.8}, {"member": "n = 2 (Hf16Zr16O62)", "r²SCAN+rVV10": 25.7, "r²SCAN": 27.2, "PBEsol": 24.2, "LDA": 25.0, "HSE06": 28.7}], "agreement": {"margin": 2.0, "all methods": {"on_each_member's_sign": {"agree": 3, "disagree": 0}, "on_each_pair's_order": {"agree": 0, "disagree": 0, "too_close_to_tell": 3}}, "r²SCAN against r²SCAN+rVV10": {"on_each_member's_sign": {"agree": 3, "disagree": 0}, "on_each_pair's_order": {"agree": 0, "disagree": 0, "too_close_to_tell": 3}, "mean_difference": 1.47, "mean_absolute_difference_as_percent_of_the_mean_size": 5.5, "mean_absolute_difference_in_changes_between_members_as_percent_of_their_mean_size": null}, "PBEsol against r²SCAN+rVV10": {"on_each_member's_sign": {"agree": 3, "disagree": 0}, "on_each_pair's_order": {"agree": 0, "disagree": 0, "too_close_to_tell": 3}, "mean_difference": -1.57, "mean_absolute_difference_as_percent_of_the_mean_size": 5.9, "mean_absolute_difference_in_changes_between_members_as_percent_of_their_mean_size": null}, "LDA against r²SCAN+rVV10": {"on_each_member's_sign": {"agree": 3, "disagree": 0}, "on_each_pair's_order": {"agree": 0, "disagree": 0, "too_close_to_tell": 3}, "mean_difference": -0.3, "mean_absolute_difference_as_percent_of_the_mean_size": 1.6, "mean_absolute_difference_in_changes_between_members_as_percent_of_their_mean_size": null}, "HSE06 against r²SCAN+rVV10": {"on_each_member's_sign": {"agree": 3, "disagree": 0}, "on_each_pair's_order": {"agree": 0, "disagree": 0, "too_close_to_tell": 3}, "mean_difference": 2.97, "mean_absolute_difference_as_percent_of_the_mean_size": 11.2, "mean_absolute_difference_in_changes_between_members_as_percent_of_their_mean_size": null}}}, {"quantity": "the polarisation that reverses by the tetragonal structure, in μC/cm²", "methods_and_checks": ["DFT, from structures that the learned potential PET-MAD proposed. Each semilocal functional has its own relaxations, and any other method is a single point on those of r²SCAN+rVV10. A film is a bulk cell, strained from its own composition's stress-free polar phase. The nearest checks against measurements follow, for r²SCAN+rVV10. The polarisation by the tetragonal route, against spontaneous ones inferred from Y-doped HfO2 films: 12% off on 3 values (mark 20%). This met our marks. That polarisation, against √3 times the remanent one of (111) HfO2 films with Ce, Y or Zr: 2.1 times as large on 5 values (mark 20%); the changes are 46% off; 2 of 2 go the right way. This missed our marks. A remanent value counts only the part of a film that is polar and switches."], "members": [{"member": "n = 0 (Hf16Zr16O64)", "r²SCAN+rVV10": 58.0, "r²SCAN": 56.2, "PBEsol": 58.5, "LDA": 60.6}, {"member": "n = 1 (Hf16Zr16O63)", "r²SCAN+rVV10": 59.0, "r²SCAN": 56.7, "PBEsol": 59.3, "LDA": 61.7}, {"member": "n = 2 (Hf16Zr16O62)", "note": "Its own record lists a doubt. In images of the route by the tetragonal structure, the DFT code warned of no_initial_moments.", "r²SCAN+rVV10": 60.6, "r²SCAN": 58.1, "PBEsol": 60.9}], "agreement": {"margin": 0.3, "all methods": {"on_each_member's_sign": {"agree": 3, "disagree": 0}, "on_each_pair's_order": {"agree": 3, "disagree": 0}}, "r²SCAN against r²SCAN+rVV10": {"on_each_member's_sign": {"agree": 3, "disagree": 0}, "on_each_pair's_order": {"agree": 3, "disagree": 0}, "mean_difference": -2.2, "mean_absolute_difference_as_percent_of_the_mean_size": 3.7, "mean_absolute_difference_in_changes_between_members_as_percent_of_their_mean_size": 26.9}, "PBEsol against r²SCAN+rVV10": {"on_each_member's_sign": {"agree": 3, "disagree": 0}, "on_each_pair's_order": {"agree": 3, "disagree": 0}, "mean_difference": 0.367, "mean_absolute_difference_as_percent_of_the_mean_size": 0.6, "mean_absolute_difference_in_changes_between_members_as_percent_of_their_mean_size": 7.7}, "LDA against r²SCAN+rVV10": {"on_each_member's_sign": {"agree": 2, "disagree": 0}, "on_each_pair's_order": {"agree": 1, "disagree": 0}, "mean_difference": 2.65, "mean_absolute_difference_as_percent_of_the_mean_size": 4.5, "mean_absolute_difference_in_changes_between_members_as_percent_of_their_mean_size": 10.0}}}, {"quantity": "the polarisation that reverses across the cation planes, in μC/cm²", "methods_and_checks": ["DFT, from structures that the learned potential PET-MAD proposed. Each semilocal functional has its own relaxations, and any other method is a single point on those of r²SCAN+rVV10. A film is a bulk cell, strained from its own composition's stress-free polar phase. The nearest checks against measurements follow, for r²SCAN+rVV10. The polarisation by the tetragonal route, against spontaneous ones inferred from Y-doped HfO2 films: 12% off on 3 values (mark 20%). This met our marks. That polarisation, against √3 times the remanent one of (111) HfO2 films with Ce, Y or Zr: 2.1 times as large on 5 values (mark 20%); the changes are 46% off; 2 of 2 go the right way. This missed our marks. A remanent value counts only the part of a film that is polar and switches."], "members": [{"member": "n = 0 (Hf16Zr16O64)", "r²SCAN+rVV10": 65.3, "r²SCAN": 66.5, "PBEsol": 65.1, "LDA": 64.9}, {"member": "n = 1 (Hf16Zr16O63)", "r²SCAN+rVV10": 64.1, "r²SCAN": 65.8, "PBEsol": 64.1, "LDA": 63.7}, {"member": "n = 2 (Hf16Zr16O62)", "r²SCAN+rVV10": 62.9, "r²SCAN": 64.7, "PBEsol": 62.8, "LDA": 62.1}], "agreement": {"margin": 0.3, "all methods": {"on_each_member's_sign": {"agree": 3, "disagree": 0}, "on_each_pair's_order": {"agree": 3, "disagree": 0}}, "r²SCAN against r²SCAN+rVV10": {"on_each_member's_sign": {"agree": 3, "disagree": 0}, "on_each_pair's_order": {"agree": 3, "disagree": 0}, "mean_difference": 1.57, "mean_absolute_difference_as_percent_of_the_mean_size": 2.4, "mean_absolute_difference_in_changes_between_members_as_percent_of_their_mean_size": 25.0}, "PBEsol against r²SCAN+rVV10": {"on_each_member's_sign": {"agree": 3, "disagree": 0}, "on_each_pair's_order": {"agree": 3, "disagree": 0}, "mean_difference": -0.1, "mean_absolute_difference_as_percent_of_the_mean_size": 0.2, "mean_absolute_difference_in_changes_between_members_as_percent_of_their_mean_size": 8.3}, "LDA against r²SCAN+rVV10": {"on_each_member's_sign": {"agree": 3, "disagree": 0}, "on_each_pair's_order": {"agree": 3, "disagree": 0}, "mean_difference": -0.533, "mean_absolute_difference_as_percent_of_the_mean_size": 0.8, "mean_absolute_difference_in_changes_between_members_as_percent_of_their_mean_size": 16.7}}}]}